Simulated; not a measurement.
{"material": "Fddd TiGe₂(010) on Fd-3m YNi₂(111)", "family": "joints between two conductors", "design": {"substrate": "YNi2", "film": "TiGe2", "fit": 1}, "method": "One abrupt interface between two stoichiometric slabs in vacuum, at 0 K, with the film strained to the substrate. Indices are on the axes of each space group's standard setting. Each crystal was relaxed beforehand in r²SCAN+rVV10 in VASP. The learned potential PET-MAD ranked its faces and endings, and with D3 chose the arrangement, and but for magnetic metals and some other magnets set the film's thinning and inner displacements and each slab's far face, which DFT holds as they are. r²SCAN+rVV10 in our DFT code (PAW, 480 eV, dipole correction) relaxed up to 6 Å on each side of the interface, and the same atoms of each slab alone, for up to three pairs of endings. The values are those of the pair with the highest work of separation less the cost of its two cuts, which is the potential's less what the bare slabs gain in DFT.", "check_against_measurements": {"summary": "The works were compared with published values for 30 pairs. The 6 pairs of solid elements, whose values rest on estimated surface energies, were 0.27 J/m² off (root mean square), but the 24 of a metal on a carbide, nitride or boride, mostly measured as liquid drops and then raised by 28% (the median by which the solid metals' calculated surface energies exceed their liquids' measured surface tensions), were 1.3 J/m² too high on average, and their differences hardly beat predicting none (1.15 against 1.26 J/m²). The work functions of 41 faces, nearly all of elements, were 0.31 eV off, and 0.11 eV too low on average. Works between other compounds, and the distance, are unchecked. About a fifth of the library was added after this comparison: most of its magnets, ordered alloys and semimetals, every crystal of over 24 atoms, and those with Pr, Nd or a noble gas.", "properties": {"work of separation": {"bar": "missed, with an error in a change of 1.18 J/m², against a bar of 0.45 and 1.44 for predicting no change", "least_change_taken_as_resolved": "1.45 J/m²"}, "contact potential": {"bar": "missed, with an error in a change of 0.41 eV, against a bar of 0.30 and 0.82 for predicting no change", "least_change_taken_as_resolved": "0.45 eV"}}}, "warnings": ["Nothing tests how far the two crystals would react in time, or whether this interface could be grown. Other faces, endings or oxygen contents can give very different values."], "caution": "Some of these results are doubtful; see the notes after them.", "substrate": {"formula": "YNi2", "space_group": "Fd-3m", "lattice_lengths_A": [7.101, 7.101, 7.101], "face": "(111)", "cells_in_the_ending": 1, "outer_planes_before_relaxing": "Ni, Y at 0.5 Å, Ni₃ at 2.0 Å", "on_the_relaxed_bare_face": "each element's outermost atom lies at a depth of 0.0 Å for Ni and 0.1 Å for Y", "bare_work_function_eV": 3.72}, "film": {"formula": "TiGe2", "space_group": "Fddd", "lattice_lengths_A": [5.016, 8.589, 8.74], "face": "(010)", "cells_in_the_ending": 1, "outer_planes_before_relaxing": "Ge, Ti at 0.7 Å, Ge at 1.4 Å, Ge at 2.1 Å", "on_the_relaxed_bare_face": "each element's outermost atom lies at a depth of 0.0 Å for Ge and 0.7 Å for Ti", "note": "The lattice lengths are the unstrained crystal's, and the bare levels the strained film's.", "bare_work_function_eV": 4.68}, "fit": "1 cell of TiGe₂(010) on 1 of YNi₂(111), with [10-1] along [10-1], in 21.8 Å² and 36 atoms; the film is strained by +0.1% and −0.5% in the plane and +0.4% along its normal", "values": {"work_of_separation_J_per_m2": 3.46, "shortest_distance_across_A": 2.3, "contact_potential_eV": 0.96}, "standard_errors": {}, "definitions": {"work_of_separation_J_per_m2": "The energy to part the interface into two relaxed slabs, with the film still strained.", "shortest_distance_across_A": "The shortest distance between an atom of the substrate and one of the film.", "contact_potential_eV": "The film's work function less the substrate's, on the bare faces that join."}, "search": ["the learned potential PET-MAD, with D3's dispersion, relaxed 30 placings of 3 pairs of endings, and has a work of separation of 3.81 J/m² for this one", "YNi₂ ends, before relaxing and in one cell of its face, in Ni, Y at 0.5 Å, Ni₃ at 2.0 Å", "TiGe₂ ends, before relaxing and in one cell of its face, in Ge, Ti at 0.7 Å, Ge at 1.4 Å, Ge at 2.1 Å"], "other_endings": ["in the same DFT with YNi₂ ending in Y, Ni₃ at 1.5 Å, which ranks 0.41 J/m² behind: contact potential +1.98 eV and work of separation 3.04 J/m², with a bare work function of 2.70 eV for YNi₂ and Ge–Ni nearest across (its joined cell's furthest atom, of Ge, moved 1.32 Å; less sure, for a rearranged joined cell)", "in the same DFT with YNi₂ ending in Y, Ni at 0.5 Å, Y at 1.0 Å, Ni₃ at 2.6 Å, which ranks 0.60 J/m² behind: contact potential +1.41 eV and work of separation 2.87 J/m², with a bare work function of 3.27 eV for YNi₂ and Ge–Ni nearest across (its joined cell's furthest atom, of Ge, moved 0.26 Å)"], "bonding": "shortest distance across 2.30 Å (Ge–Ni, the film's atom first); contacts within 1.17 times their covalent radii and 0.7 Å of both atoms' shortest: Ge–Ni 22.9 per nm² at 2.30–2.78 Å, Ge–Y 22.9 per nm² at 2.93–3.20 Å, Ti–Y 9.2 per nm² at 3.20–3.54 Å", "structure": {"cell_A": [[5.021, 0.0, 0.0], [-2.511, 4.348, 0.0], [0.0, 0.0, 38.4]], "symbols": "Y Ni Ni Ni Y Ni Y Ni Ni Ni Y Ni Y Ni Ni Ni Y Ni Ge Ti Ge Ge Ti Ge Ge Ti Ge Ge Ti Ge Ge Ti Ge Ge Ti Ge", "substrate_atoms": 18, "positions_from_the_learned_potential_A": [[0.01, 2.9, 6.82], [3.76, 0.72, 8.34], [1.25, 0.72, 8.34], [2.51, 2.9, 8.34], [0.0, 2.9, 9.87], [2.51, 1.45, 10.36], [2.51, 4.35, 10.87], [1.26, 2.17, 12.4], [-1.26, 2.17, 12.4], [2.51, 0.0, 12.4], [-0.0, 0.01, 13.9], [0.0, 2.9, 14.42], [2.51, 1.46, 15.14], [-1.3, 3.66, 16.41], [1.3, 3.65, 16.43], [0.0, 1.4, 16.46], [2.5, 1.51, 18.66], [2.56, 4.26, 18.53], [-0.09, 3.47, 31.58], [3.67, 1.3, 30.85], [1.15, 1.3, 30.37], [2.41, 3.47, 29.74], [-0.11, 3.47, 28.8], [3.66, 1.3, 28.13], [1.15, 1.3, 27.48], [2.41, 3.48, 26.76], [-0.1, 3.48, 26.03], [3.66, 1.3, 25.29], [1.16, 1.3, 24.56], [2.4, 3.47, 23.88], [-0.12, 3.47, 23.26], [3.66, 1.29, 22.42], [1.19, 1.31, 21.57], [2.32, 3.66, 20.87], [-0.19, 3.37, 20.6], [-0.02, 2.92, 18.18]], "relaxed_positions_A": [[0.01, 2.9, 6.82], [3.76, 0.72, 8.34], [1.25, 0.72, 8.34], [2.51, 2.9, 8.34], [0.0, 2.9, 9.87], [2.51, 1.45, 10.36], [2.51, 4.35, 10.87], [1.26, 2.17, 12.4], [-1.26, 2.17, 12.4], [2.51, 0.0, 12.4], [-0.0, 0.01, 13.88], [0.0, 2.9, 14.43], [2.51, 1.46, 15.16], [-1.3, 3.66, 16.4], [1.3, 3.67, 16.43], [-0.0, 1.39, 16.48], [2.5, 1.52, 18.68], [2.57, 4.23, 18.54], [-0.08, 3.47, 31.62], [3.67, 1.3, 30.9], [1.16, 1.3, 30.42], [2.42, 3.47, 29.79], [-0.1, 3.48, 28.85], [3.67, 1.3, 28.18], [1.16, 1.3, 27.53], [2.42, 3.48, 26.8], [-0.1, 3.48, 26.08], [3.67, 1.31, 25.34], [1.17, 1.3, 24.54], [2.4, 3.48, 23.91], [-0.12, 3.46, 23.28], [3.66, 1.28, 22.45], [1.2, 1.29, 21.59], [2.32, 3.63, 20.89], [-0.19, 3.34, 20.63], [-0.01, 2.95, 18.17]], "largest_force_eV_per_A": 0.05}, "notes_on_the_results": {"warnings": ["The joined cell has rearranged, moving an atom of Ge in TiGe₂ by 2.6 Å, and another search could end elsewhere.", "The crystals have begun to react or mix, and the values include that. These atoms have lost at least half of their shortest bonds to their own crystal, and are bonded to the other: 1 Ge of TiGe₂ (from Ti to Ni)."]}, "run_times": ["structure search with the learned potential PET-MAD and D3 (36 atoms): 173 s on 16 vCPUs (AMD EPYC).", "r²SCAN+rVV10 relaxation of a slab in our DFT code, 7 runs (18 to 36 atoms): 27 to 197 s each on 16 vCPUs (AMD EPYC, Intel Xeon).", "r²SCAN+rVV10 single point of a slab in our DFT code, 7 runs (18 to 36 atoms): 23 to 220 s each on 16 vCPUs (AMD EPYC, Intel Xeon)."]}